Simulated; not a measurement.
{"material": "amorphous Nb₀.₇Mg₀.₃O₂.₀₅ on 4H-SiC", "family": "amorphous insulators on GaN and silicon carbide", "design": {"channel": "4H-SiC", "host": "Nb", "guest": "Mg", "share": 0.3, "nitrogen": 0}, "what": "one cell of amorphous Nb₀.₇Mg₀.₃O₂.₀₅", "formula": "Mg10Nb24O70", "method": "Quenched from the melt with the learned potential PET-MAD, which also gave the vibrations, and relaxed with its cell in r²SCAN (our DFT code). The gap with vibrations is from one snapshot, so its difference from the gap at rest is noisy. A gap is at Γ. It passes over one filled level for every 20 anions, and up to as many empty ones that are spread over fewer than ten atoms. Our DFT code is version 0.2.0, and VASP is version 6.6.1, in our patched build r10. PET-MAD gives forces in two ways, as the gradient of its energy and by a quicker direct prediction, which needn't agree with it. This cell was quenched with the gradient, and the glasses in the method's own check against measurements with the direct forces. The optical permittivity is from r²SCAN in VASP.", "check_against_measurements": {"summary": "Barriers for holes were compared with 18 photoemission values from three groups, mostly of simple oxides on GaN. A change of insulator within one group's values was 0.63 eV off, against 1.03 eV for predicting no change, but among the metal oxides alone it was hardly better than predicting no change. Barriers for electrons failed the same check (1.6 eV off, no better than no change), and oxynitrides, the interface's own dipole and the other properties are unchecked.", "properties": {"barrier for holes": {"bar": "missed, with an error in a change of 0.63 eV, where 0.5 was allowed and predicting no change gives 1.03", "least_change_taken_as_resolved": "0.65 eV"}}, "failed": {"barrier for electrons": "an error in a change of 1.63 eV, against a bar of 0.50 and 1.60 for predicting no change"}}, "known_limit": "Against 12 measured cases on GaN and SiC, ten of this method's conduction edges were within about 0.8 eV, as often high as low. MgO's was about 3 eV too low, and that of an oxide of Al and Ti 1.5 eV too high. So a change in the barrier for electrons between insulators was no better than predicting none.", "caveats": ["By our own rule, a cell is partly crystallised if its cations' strongest Bragg peak is over half a perfect crystal's. Glassy ones have 0.15 to 0.4 of it, and some lie between.", "The hybrid's gaps of these glasses can miss those of real films by about 2 eV either way. Silica's is 9.9 eV against a measured 8.9 (Afanas'ev and Stesmans, 2000), and MgO's barriers on GaN are 2.3 eV for holes and 0.1 for electrons, against a measured 1.2 and 2.8 (Supardan and colleagues, 2019)."], "quench_ps": 14.7, "partly_crystallised": false, "density_g_cm3": 4.003, "optical_permittivity_zz": 3.975, "gap_ev": {"r2scan": 3.645, "hse06": 4.717, "dielectric_dependent_pbe0": 5.499, "dielectric_dependent_pbe0_with_vibrations": 4.965}, "cations": {"Mg": {"anions_around": 4.9, "median_bond_angstrom": 2.051}, "Nb": {"anions_around": 5.625, "median_bond_angstrom": 1.965}}, "largest_force_left_ev_angstrom": 0.053, "structure_from_learned_potential": {"lattice_angstrom": [[11.527, 0.0, 0.0], [0.0, 11.527, 0.0], [0.0, 0.0, 11.527]], "sites_fractional": [["Mg", 0.967, 0.8099, 0.359], ["Mg", 0.8441, 0.6649, 0.1311], ["O", 0.1015, 0.817, 0.5887], ["O", 0.1155, 0.9461, 0.1204], ["O", 0.6672, 0.1014, 0.1104], ["O", 0.304, 0.7038, 0.5921], ["O", 0.5987, 0.3236, 0.0349], ["Nb", 0.4139, 0.5164, 0.3708], ["O", 0.3479, 0.8298, 0.3484], ["O", 0.9351, 0.4804, 0.3944], ["Mg", 0.8751, 0.0904, 0.8419], ["O", 0.9478, 0.5438, 0.0712], ["O", 0.0557, 0.1336, 0.5321], ["Nb", 0.5867, 0.2089, 0.7063], ["Mg", 0.0291, 0.2913, 0.6009], ["Nb", 0.7182, 0.2602, 0.4565], ["O", 0.9015, 0.083, 0.0265], ["O", 0.5985, 0.5325, 0.9413], ["O", 0.8692, 0.2433, 0.5167], ["O", 0.2238, 0.5321, 0.1249], ["O", 0.7695, 0.2135, 0.311], ["Mg", 0.5942, 0.9461, 0.8399], ["Nb", 0.1745, 0.2697, 0.3457], ["O", 0.5464, 0.6049, 0.429], ["Nb", 0.4719, 0.2486, 0.9691], ["O", 0.4052, 0.0043, 0.2026], ["O", 0.2957, 0.968, 0.9473], ["Nb", 0.2348, 0.7774, 0.4648], ["O", 0.4937, 0.0056, 0.4417], ["O", 0.4256, 0.1499, 0.6862], ["O", 0.1712, 0.3211, 0.1901], ["O", 0.0777, 0.5829, 0.8472], ["O", 0.9256, 0.7377, 0.7486], ["O", 0.9855, 0.9573, 0.4451], ["Nb", 0.6099, 0.5116, 0.5471], ["O", 0.7539, 0.5663, 0.5665], ["Nb", 0.3572, 0.9937, 0.3628], ["Nb", 0.0793, 0.6947, 0.7244], ["O", 0.1591, 0.3305, 0.7048], ["O", 0.2046, 0.0317, 0.7115], ["O", 0.9409, 0.2375, 0.7737], ["O", 0.1511, 0.3586, 0.4781], ["Nb", 0.7238, 0.4357, 0.0324], ["Nb", 0.3184, 0.3961, 0.15], ["O", 0.8928, 0.0378, 0.2452], ["O", 0.818, 0.3119, 0.0903], ["O", 0.2408, 0.9477, 0.4858], ["Nb", 0.0776, 0.9856, 0.6065], ["O", 0.5039, 0.1016, 0.9004], ["O", 0.383, 0.2428, 0.104], ["O", 0.7689, 0.9621, 0.8696], ["O", 0.4336, 0.668, 0.8626], ["O", 0.5442, 0.5381, 0.6958], ["Nb", 0.8123, 0.8087, 0.8579], ["O", 0.9066, 0.7087, 0.4713], ["Nb", 0.9256, 0.562, 0.5196], ["Nb", 0.802, 0.1562, 0.1443], ["O", 0.1231, 0.7093, 0.054], ["O", 0.767, 0.0505, 0.4637], ["O", 0.1905, 0.782, 0.8066], ["Nb", 0.9256, 0.1041, 0.4068], ["O", 0.6655, 0.7788, 0.8009], ["O", 0.6537, 0.8356, 0.5393], ["Nb", 0.4017, 0.915, 0.0626], ["O", 0.3357, 0.7844, 0.1092], ["O", 0.1389, 0.3935, 0.9583], ["O", 0.4097, 0.4481, 0.5189], ["O", 0.9101, 0.807, 0.1975], ["O", 0.7698, 0.7286, 0.9921], ["Mg", 0.3532, 0.7646, 0.7446], ["Nb", 0.2357, 0.3536, 0.8397], ["Nb", 0.6343, 0.9829, 0.5339], ["O", 0.2942, 0.6179, 0.3667], ["O", 0.381, 0.412, 0.9642], ["O", 0.5382, 0.8666, 0.9926], ["O", 0.3147, 0.48, 0.7596], ["O", 0.0211, 0.2087, 0.3227], ["O", 0.6842, 0.3479, 0.6401], ["O", 0.6253, 0.0345, 0.6912], ["O", 0.1242, 0.7499, 0.3461], ["O", 0.5147, 0.3246, 0.8097], ["O", 0.4446, 0.4914, 0.204], ["Nb", 0.9631, 0.9363, 0.105], ["Mg", 0.2234, 0.694, 0.2073], ["Mg", 0.5964, 0.7086, 0.9456], ["Nb", 0.4685, 0.5143, 0.8393], ["O", 0.3263, 0.3679, 0.3209], ["O", 0.7257, 0.5416, 0.1441], ["O", 0.807, 0.44, 0.8824], ["O", 0.9681, 0.8665, 0.9563], ["O", 0.2686, 0.1365, 0.3608], ["O", 0.4279, 0.9179, 0.7594], ["Nb", 0.3446, 0.0526, 0.788], ["Mg", 0.1548, 0.8523, 0.9644], ["O", 0.0904, 0.5811, 0.6014], ["O", 0.7237, 0.2035, 0.8007], ["Mg", 0.2428, 0.4617, 0.5927], ["O", 0.5939, 0.1857, 0.5336], ["Nb", 0.8267, 0.3455, 0.7533], ["Nb", 0.0903, 0.558, 0.0119], ["O", 0.3066, 0.2088, 0.8782], ["O", 0.9665, 0.9934, 0.7141], ["O", 0.9184, 0.4285, 0.649], ["O", 0.6431, 0.3982, 0.4209]]}, "structure_after_r2scan": {"lattice_angstrom": [[11.231, 0.364, 0.158], [0.364, 11.902, 0.103], [0.158, 0.103, 11.163]], "sites_fractional": [["Mg", 0.9262, 0.8255, 0.4087], ["Mg", 0.8562, 0.6916, 0.1429], ["O", 0.084, 0.8254, 0.5934], ["O", 0.0888, 0.9466, 0.1356], ["O", 0.6141, 0.1165, 0.0546], ["O", 0.2762, 0.7098, 0.6206], ["O", 0.6448, 0.3139, 0.025], ["Nb", 0.4204, 0.5214, 0.3783], ["O", 0.3621, 0.8145, 0.3701], ["O", 0.0186, 0.5324, 0.3597], ["Mg", 0.8613, 0.0857, 0.8352], ["O", 0.9223, 0.5003, 0.9999], ["O", 0.0286, 0.1482, 0.5454], ["Nb", 0.5725, 0.1957, 0.6937], ["Mg", 0.0614, 0.2814, 0.6314], ["Nb", 0.6902, 0.261, 0.4191], ["O", 0.8611, 0.093, 0.0193], ["O", 0.6101, 0.535, 0.9633], ["O", 0.8575, 0.2783, 0.4011], ["O", 0.2148, 0.5274, 0.1284], ["O", 0.6661, 0.1997, 0.2711], ["Mg", 0.5838, 0.9404, 0.8289], ["Nb", 0.2227, 0.2668, 0.3608], ["O", 0.5418, 0.6105, 0.4361], ["Nb", 0.5097, 0.2289, 0.9752], ["O", 0.3718, 0.9875, 0.2099], ["O", 0.2935, 0.0045, 0.9507], ["Nb", 0.2293, 0.7757, 0.4672], ["O", 0.5261, 0.9737, 0.4213], ["O", 0.4053, 0.1629, 0.671], ["O", 0.1984, 0.3242, 0.2031], ["O", 0.1186, 0.5913, 0.8657], ["O", 0.9385, 0.7343, 0.7707], ["O", 0.9866, 0.9772, 0.4403], ["Nb", 0.6221, 0.5004, 0.5395], ["O", 0.774, 0.5321, 0.5124], ["Nb", 0.3694, 0.9791, 0.3767], ["Nb", 0.0955, 0.7059, 0.7193], ["O", 0.1871, 0.335, 0.7211], ["O", 0.1907, 0.0506, 0.7095], ["O", 0.9471, 0.2292, 0.7734], ["O", 0.165, 0.3482, 0.4903], ["Nb", 0.7587, 0.4528, 0.0375], ["Nb", 0.3366, 0.4019, 0.1505], ["O", 0.8709, 0.0848, 0.2377], ["O", 0.832, 0.3204, 0.1186], ["O", 0.2353, 0.9437, 0.4907], ["Nb", 0.0674, 0.9962, 0.6029], ["O", 0.519, 0.1027, 0.854], ["O", 0.4157, 0.2499, 0.1145], ["O", 0.7555, 0.9604, 0.8689], ["O", 0.4415, 0.6629, 0.8609], ["O", 0.5821, 0.5309, 0.7029], ["Nb", 0.8089, 0.8122, 0.867], ["O", 0.9178, 0.691, 0.5155], ["Nb", 0.9577, 0.5453, 0.5099], ["Nb", 0.7497, 0.1858, 0.1146], ["O", 0.0371, 0.6683, 0.1073], ["O", 0.7825, 0.1038, 0.4753], ["O", 0.1777, 0.7903, 0.8278], ["Nb", 0.9477, 0.1306, 0.3838], ["O", 0.6635, 0.7797, 0.8029], ["O", 0.7614, 0.8738, 0.4855], ["Nb", 0.3639, 0.9079, 0.0619], ["O", 0.2758, 0.7878, 0.0721], ["O", 0.1515, 0.3812, 0.9754], ["O", 0.4177, 0.4524, 0.5315], ["O", 0.8786, 0.8382, 0.2286], ["O", 0.7592, 0.7348, 0.0061], ["Mg", 0.3469, 0.7752, 0.7644], ["Nb", 0.2664, 0.3561, 0.8572], ["Nb", 0.6685, 0.9964, 0.5096], ["O", 0.2763, 0.6077, 0.3867], ["O", 0.4005, 0.4145, 0.974], ["O", 0.5098, 0.8603, 0.9936], ["O", 0.3385, 0.4802, 0.7674], ["O", 0.0876, 0.1786, 0.3173], ["O", 0.6822, 0.3356, 0.6065], ["O", 0.6241, 0.0182, 0.6688], ["O", 0.1044, 0.7626, 0.3653], ["O", 0.5259, 0.3157, 0.8082], ["O", 0.4451, 0.507, 0.2042], ["Nb", 0.9331, 0.9545, 0.1247], ["Mg", 0.1349, 0.625, 0.2638], ["Mg", 0.5922, 0.7095, 0.9535], ["Nb", 0.4885, 0.5136, 0.8457], ["O", 0.3588, 0.3656, 0.3297], ["O", 0.7579, 0.5518, 0.1562], ["O", 0.7854, 0.4189, 0.8534], ["O", 0.9447, 0.8668, 0.9804], ["O", 0.3177, 0.135, 0.4003], ["O", 0.4138, 0.925, 0.7549], ["Nb", 0.3355, 0.0647, 0.7848], ["Mg", 0.1148, 0.8039, 0.0052], ["O", 0.1006, 0.5681, 0.6176], ["O", 0.7292, 0.187, 0.7668], ["Mg", 0.2523, 0.4584, 0.6058], ["O", 0.5763, 0.1798, 0.5172], ["Nb", 0.8219, 0.3273, 0.7299], ["Nb", 0.0784, 0.5343, 0.0111], ["O", 0.3294, 0.2112, 0.8958], ["O", 0.9548, 0.9882, 0.7167], ["O", 0.9289, 0.4018, 0.6196], ["O", 0.6078, 0.4024, 0.3954]]}, "run_times": ["r²SCAN and HSE06 on the channel's crystal in our DFT code (8 atoms): 8 s on 16 vCPUs (Intel Xeon).", "melt and quench of the insulator on the channel with PET-MAD, 10 runs (275 atoms): 616 to 1,737 s each on 16 vCPUs (AMD EPYC, Intel Xeon).", "r²SCAN relaxation of the stack in our DFT code, 10 runs (371 atoms): 213 to 599 s each on 16 vCPUs (AMD EPYC, Intel Xeon).", "melt, quench and vibrations of the glass with PET-MAD, on its energy's gradient, 6 runs (104 atoms): 3,598 to 3,818 s each on 4 vCPUs (AMD EPYC).", "r²SCAN relaxation of the glass in our DFT code, 6 runs (104 atoms): 143 to 731 s each on 16 vCPUs (AMD EPYC, Intel Xeon).", "levels of the glass in our DFT code, once with HSE06 and twice with dielectric-dependent PBE0, 6 runs (104 atoms): 203 to 387 s each on 16 vCPUs (AMD EPYC, Intel Xeon)."]}